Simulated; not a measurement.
{"formula": "FeInCrF6", "space_group": "C2", "property": "electronic permittivity and Born charges", "method": {"name": "HSE06 perturbation theory, with the ions held, on the structure from r²SCAN+U (U = 2.5 eV on Fe and 1 eV on Cr), in its magnetic order", "program": "dft", "known_error": "In our tests of HSE06 on 15 magnetic insulators, beside four in which it gave no value or didn't finish, the electronic permittivity was typically 6% from the measured one, and no crystal's mean error was much over 10%, except in two compounds of Eu, whose values were 20 and 51% too high."}, "notes": ["The indices and the reflectance, at normal incidence, hold well below the gap and above the vibrations, and the polarisability is by Clausius and Mossotti's relation. A single permittivity is a mean over directions, and the single index and the reflectance follow from the mean electronic permittivity. The principal indices are listed lowest first, and the birefringence is their spread.", "Tensors have x along a and y in the plane of a and b, and a Born tensor is that of the atom at its site's listed position, with a row for each direction of the field. An element's sites are numbered in the structure's order.", "The remaining notes are on the crystal's structure and ground state.", "The crystal's structure is within 0.1 Å of space group P312.", "In our tests on five chlorides and bromides, the gap in r²SCAN with a U was up to 1.5 eV too narrow. We have tested no fluoride, whose gap may be several eV too narrow.", "r²SCAN+U can choose the wrong magnetic order, or give one to a crystal that really has none.", "With a U, an order of the d orbitals can distort a crystal far more than it really does."], "caution": "Some of these results are doubtful; see the notes after them.", "structure": {"cell": {"a": 5.353, "b": 9.336, "c": 5.893, "beta": 90.18}, "sites": [["Fe", "2a", 0, 0, 0], ["In", "2b", 0, 0.6639, 0.5], ["Cr", "2a", 0, 0.3327, 0], ["F", "4c", 0.1257, 0.1765, 0.8201], ["F", "4c", 0.1631, 0.4732, 0.8163], ["F", "4c", 0.1975, 0.8448, 0.8243]], "relaxed_in": "r²SCAN+U (U = 2.5 eV on Fe and 1 eV on Cr)", "starting_structure": "a calculated one from the Alexandria database"}, "values": {"electronic_permittivity": 2.57, "refractive_index": 1.6, "principal_refractive_indices": [1.598, 1.604, 1.609], "birefringence": 0.012, "reflectance_below_the_gap": 0.054, "electronic_polarisability_Å3_per_formula_unit": 12.1, "electronic_permittivity_tensor": [[2.57, 0, 0], [0, 2.59, 0], [0, 0, 2.55]], "born_charges_e": [{"site": "Fe", "mean": 2.28, "tensor": [[2.47, 0, -0.06], [0, 2.61, 0], [-0.04, 0, 1.76]]}, {"site": "In", "mean": 1.74, "tensor": [[1.41, 0, 0], [0, 1.48, 0], [0, 0, 2.34]]}, {"site": "Cr", "mean": 3.16, "tensor": [[3.34, 0, 0], [0, 3.38, 0], [-0.02, 0, 2.75]]}, {"site": "F1", "mean": -1.2, "tensor": [[-1.03, 0.2, 0.53], [0.15, -1.42, -0.2], [0.52, -0.19, -1.14]]}, {"site": "F2", "mean": -1.19, "tensor": [[-1.12, -0.21, -0.11], [-0.24, -1.31, 0.57], [-0.09, 0.59, -1.16]]}, {"site": "F3", "mean": -1.2, "tensor": [[-1.47, 0.12, -0.39], [0.04, -1.01, -0.39], [-0.41, -0.36, -1.12]]}]}, "ground_state": {"method": "r²SCAN+U", "program": "dft", "energy_above_hull_meV_per_atom": 43, "magnetic_order": "ferromagnetic", "kind_of_order_is_decided_in_this_method": false}, "notes_on_the_results": {"notes": ["The structure's stability wasn't tested in HSE06. In r²SCAN+U a vibration at Γ is imaginary, at 28i cm⁻¹.", "The remaining notes are on the crystal's structure and ground state.", "The crystal's relaxation began in space group P312 with 9 atoms in the primitive cell, and didn't keep that symmetry.", "The magnetic order is undecided, since the lowest states are too close to rank with confidence.", "The gap depends on the order: in r²SCAN+U and on the same k-points, another state, with opposed spins and no net moment, has a gap that is 0.15 eV wider."]}, "run_times": {"this_property": ["HSE06 single point (9 atoms, 3×3×3 k-mesh, spin-polarised): 75 s on 16 vCPUs (AMD EPYC).", "HSE06 DFPT permittivity and Born charges with their ground state (9 atoms, 3×3×3 k-mesh, further k-points of its own for the field's response, spin-polarised): 3.0 min on 16 vCPUs (AMD EPYC).", "Together these used 67 vCPU-minutes."]}}